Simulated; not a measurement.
{"formula": "TaCrGaC", "space_group": "P6_3mc", "property": "optical response and colour of a metal", "method": {"name": "r²SCAN", "program": "dft", "known_error": "In our tests on 21 metals, its reflectance near 633 nm missed the measured one by 4 percentage points in the median, but by 19 to 28 in copper, TiN and AuAl₂, and in an earlier test by 38 in VN."}, "notes": ["The spectrum is that of independent particles, without local fields or spin–orbit coupling. The free electrons' damping isn't calculated, but taken as 0.1 eV. The transitions between bands are smeared by 0.1 eV, and their lifetimes, which would smooth peaks and dips, are left out.", "A reflectance is a flat surface's at normal incidence, and the colour is that of its mirror reflection in daylight. They and ε are means over polarisations. The film is free-standing and has that mean ε, and the sunlight is AM1.5G. The sphere is far smaller than the wavelength, and a value for a range is a mean over photon energy.", "These are the figures of the magnetic order that is given, and can change much with that order. The plasma energy and colour can be far off if the moments are false.", "The lowest plasmon is taken as the first energy at which ε₁ rises through zero with an ε₂ under 2, or under 5 if that zero is sharp. The strongest peak of energy loss can lie far higher. Over 8 eV ε₁ often grazes zero, so the plasmon can be many eV wide, and another zero could have counted. Its energy hasn't been tested against measurement.", "The remaining notes are on the crystal's structure and ground state.", "r²SCAN puts the magnetic metals Cr, Fe and Co too low in energy beside many of their compounds, so one that has been made can seem unstable, most of all where that element is among its competing phases.", "r²SCAN can give a metal moments that are too large, or that the real one lacks, and can choose the wrong order."], "values": {"unscreened_plasma_energy_of_free_electrons_eV": 2.67, "least_unscreened_plasma_energy_over_polarisations_eV": 1.06, "polarisation_of_plasmon_and_onset": "across c", "lowest_plasmon_eV": 20.23, "interband_onset_eV": null, "reflectance_percent": {"450 nm": 47, "550 nm": 52, "633 nm": 49, "650 nm": 50}, "permittivity_at_633_nm": {"ε1": 7.3, "ε2": 20}, "interband_ε2": {"0.5 eV": 55, "0.75 eV": 41, "1 eV": 40, "1.25 eV": 29, "1.5 eV": 26, "2 eV": 21, "3 eV": 15, "5 eV": 15}, "colour_CIELAB": {"L*": 77, "a*": -2, "b*": 4, "C*": 4}, "sunlight_absorbed_by_an_opaque_piece_percent": 46, "daylight_through_a_10_nm_film_percent": 21, "width_of_hyperbolic_range_eV": 0.0, "absorption_of_a_small_sphere_in_water_um2_per_um3": {"400 to 700 nm": 12, "700 to 1350 nm": 4.6}, "mean_interband_ε2_from_800_to_2500_nm": 37}, "structure": {"cell": {"a": 3.054, "c": 13.069}, "sites": [["Ta", "2b", "1/3", "2/3", 0], ["Cr", "2b", "1/3", "2/3", 0.3272], ["Ga", "2b", "1/3", "2/3", 0.6683], ["C", "2a", 0, 0, 0.4001]], "relaxed_in": "r²SCAN", "starting_structure": "a calculated one from the Open Quantum Materials Database"}, "ground_state": {"method": "r²SCAN", "program": "dft", "energy_above_hull_meV_per_atom": 93, "magnetic_order": "antiferromagnetic"}, "notes_on_the_results": {"notes": ["The free electrons' plasma energy is 2.67 eV (3.2 across c and 1.1 along c). The plasmon is given for light polarised across c, where the crystal conducts best. That polarisation's ε₁ first rises through zero at 0.38 eV, but with an ε₂ of 54 that is too damped to count as a plasmon. The lowest zero that is sharp, or has little loss, is the plasmon at 20.23 eV.", "Up to 8 eV, the mean ε₂ of the transitions between bands has local peaks of 57 at 0.6 eV and 16 at 5.0 eV. For light polarised across c, the ε₂ of the transitions between bands is already over 1 at 0.3 eV, the lowest energy that is looked at, so no onset is given. A clear window, in which it stays under 1 just above the plasmon, is looked for only where the plasmon lies under 5 eV.", "At 633 nm, depending on the polarisation, it reflects 52% across c and 45% along c, a contrast of 7 points.", "The absorption of a small sphere of it in water has no strong, clear peak between 0.5 and 5 eV, but rises to 32 μm² per μm³ by 5 eV. The sphere's plasmon needs ε₁ near −3.5 and a small ε₂.", "From 3.91 eV to 4.18 eV, ε₁ is negative for one polarisation and positive for another, and that is the widest of several such stretches. But to count as hyperbolic it has to be larger in size than ε₂ in both, and no such range is 0.05 eV wide. Within that stretch it comes nearest at 4.09 eV, where ε is −1.2 + 12i across c and 1.3 + 12i along c."]}, "run_times": {"this_property": ["r²SCAN single point with independent-particle optics (8 atoms, 1,024 k-points, 99 bands, k·p interpolation between the k-points, spin-polarised): 37 s on 16 vCPUs (AMD EPYC)."]}}